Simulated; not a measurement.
{"formula": "TlBiS2", "space_group": "R-3m", "property": "relaxed structure and ground state", "method": {"name": "vdW-DF-cx", "program": "VASP 6.6.1", "in_general": "The crystal is relaxed with density functional theory in VASP, a plane-wave PAW code, using vdW-DF-cx, a nonlocal van der Waals functional, with spin. DFT starts from a learned potential's guess (PET-MAD or PET-OMat) where that lies near the starting structure, and from the starting structure too where the guess goes far. A few collinear magnetic orders are tried wherever a moment survives, and the relaxation keeps the starting symmetry unless such an order lowers it. All this is at 0 K, for perfectly ordered crystals, without zero-point energy, spin–orbit coupling or a Hubbard U. VASP gives the energies, forces and stresses, and our own optimiser moves the atoms and the cell, with the stress corrected for the finite cutoff.", "caveats": ["Spin–orbit coupling, which is left out, may narrow or close this gap. In our tests on 266 insulators with bismuth, pooled over methods from PBE and r²SCAN to hybrids and G₀W₀, it took 0.45 eV off the gap in the median, and up to 1.7."]}, "structure": {"cell": {"a": 4.09, "c": 21.933}, "sites": [["Tl", "3a", 0, 0, 0], ["Bi", "3b", 0, 0, 0.5], ["S", "6c", 0, 0, 0.2384]], "relaxed_in": "vdW-DF-cx", "starting_structure": "a measured one from the Crystallography Open Database", "before_relaxation": {"space_group": "R-3m", "cell": {"a": 4.104, "c": 21.872}, "sites": [["Tl", "3a", 0, 0, 0], ["Bi", "3b", 0, 0, 0.5], ["S", "6c", 0, 0, 0.2376]]}}, "values": {"volume_Å3_per_atom": 26.48, "density_g_per_cm3": 7.49, "formation_energy_eV_per_atom": -0.456, "band_gap_eV": 0.3, "least_direct_gap_eV": 0.3, "magnetic_order": "none"}, "measured": ["Measured at 295 K: a = 4.104 Å and c = 21.872 Å (Teske and Bensch, Acta Crystallographica E, 2006; COD 2209681). The relaxed volume is 0.4% smaller. In the measured cell, the relaxed fractional coordinates put every atom within 0.02 Å of its measured place."], "notes_on_the_results": {"notes": ["Relaxed TlBiS₂: space group R-3m, 4 atoms in the primitive cell, 26.48 Å³ per atom, 7.49 g/cm³", "Neighbours: Tl has 6 S at 3.15 Å [TlS₆ octahedron, angles 81 to 99°]. Bi has 6 S at 2.84 Å [BiS₆ octahedron]. S has 3 Bi at 2.84 Å and 3 Tl at 3.15 Å.", "Formation energy: −0.456 eV per atom, from hcp Tl (space group P6_3/mmc), rhombohedral Bi (space group R-3m) and orthorhombic S₈ (space group Fddd).", "Magnetism: no moments survive from a start with parallel spins.", "Band gap (vdW-DF-cx): 0.30 eV, direct, at Γ. Spin–orbit coupling, which is left out, may narrow or close this gap. In our tests on 266 insulators with bismuth, pooled over methods from PBE and r²SCAN to hybrids and G₀W₀, it took 0.45 eV off the gap in the median, and up to 1.7."]}, "run_times": {"this_calculation": ["VASP, vdW-DF-cx single point (4 atoms, 49 k-points, spin-polarised, light settings): 27 s on 16 vCPUs (AMD EPYC).", "The learned potential PET-OMat, finite-difference Hessian to precondition DFT's relaxation, 2 runs (4 atoms): 8 s each on 4 vCPUs (Intel Xeon).", "VASP, vdW-DF-cx relaxation, 2 runs (4 atoms): 59 s (242 k-points, 3 steps) and 75 s (108 k-points, 4 steps) on 16 vCPUs (AMD EPYC).", "VASP, vdW-DF-cx single point with band energies (4 atoms, 242 k-points, bands at 173 k-points): 92 s on 16 vCPUs (AMD EPYC).", "Together these used 69 vCPU-minutes."]}}